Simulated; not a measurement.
{"formula": "BaPt2Si4", "space_group": "I4/mmm", "property": "Bader charges", "method": {"name": "r²SCAN, with Bader's analysis of the density", "program": "our DFT code", "known_error": "In our tests on over 100 crystals, our DFT code's and VASP's mean charges of an element differed by 0.01 e in the median, and by about 0.3 e at most, in perchlorates, where our DFT code's match a calculation with all the electrons."}, "notes": ["A Bader charge is not an oxidation state: in a salt it's usually smaller, and in an alloy it also counts how the atoms share the space.", "Our own script averages the atoms' charges, and gives any maximum of the density on a bond between two like atoms of a non-metal or metalloid to those atoms.", "Electrons between the atoms, as in an electride, count as an atom's unless the density has a maximum there.", "The values leave out spin–orbit coupling."], "structure": {"cell": {"a": 6.894, "c": 6.286}, "sites": [["Ba", "2a", 0, 0, 0], ["Pt", "4d", 0, 0.5, 0.25], ["Si", "8j", 0.2547, 0.5, 0]], "relaxed_in": "r²SCAN", "starting_structure": "a calculated one from the Alexandria database"}, "values": {"mean_charges_e": {"Ba": 1.39, "Pt": -1.8, "Si": 0.55}, "mean_basin_volumes_Å3": {"Ba": 26.6, "Pt": 28.6, "Si": 16.4}}, "ground_state": {"method": "r²SCAN", "program": "our DFT code", "energy_above_hull_meV_per_atom": 101, "magnetic_order": "none"}, "run_times": {"this_property": ["Our DFT code, r²SCAN single point with Bader charges (7 atoms, 576 k-points): 22 s on 4 vCPUs (Intel Xeon)."]}}